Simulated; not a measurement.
{"material": "amorphous AlSmO₃ on 4H-SiC", "family": "amorphous insulators on GaN and silicon carbide", "design": {"channel": "4H-SiC", "host": "Al", "guest": "Sm", "share": 0.5, "nitrogen": 0}, "what": "one cell of amorphous AlSmO₃", "formula": "Al21Sm21O63", "method": "Quenched from the melt with the learned potential PET-MAD, which also gave the vibrations, and relaxed with its cell in r²SCAN (our DFT code). The gap with vibrations is from one snapshot, so its difference from the gap at rest is noisy. A gap is at Γ. It passes over one filled level for every 20 anions, and up to as many empty ones that are spread over fewer than ten atoms. The optical permittivity is from r²SCAN in VASP.", "check_against_measurements": {"summary": "Barriers for holes were compared with 18 photoemission values from three groups, mostly of simple oxides on GaN. A change of insulator within one group's values was 0.63 eV off, against 1.03 eV for predicting no change, but among the metal oxides alone it was hardly better than predicting no change. Barriers for electrons failed the same check (1.6 eV off, no better than no change), and oxynitrides, the interface's own dipole and the other properties are unchecked.", "properties": {"barrier for holes": {"bar": "missed, with an error in a change of 0.63 eV, where 0.5 was allowed and predicting no change gives 1.03", "least_change_taken_as_resolved": "0.65 eV"}}, "failed": {"barrier for electrons": "an error in a change of 1.63 eV, against a bar of 0.50 and 1.60 for predicting no change"}}, "known_limit": "Against 12 measured cases on GaN and SiC, ten of this method's conduction edges were within about 0.8 eV, as often high as low. MgO's was about 3 eV too low, and that of an oxide of Al and Ti 1.5 eV too high. So a change in the barrier for electrons between insulators was no better than predicting none. Where our DFT code holds a lanthanide's 4f shell in the core, it uses pslibrary's PAW files with an added f projector. That projector was set by agreement with VASP, so a repeat in VASP isn't wholly independent.", "caveats": ["The learned potential treated Sm as Y. DFT has Sm with its 4f shell in the core, so the edges leave out any 4f levels.", "By our own rule, a cell is partly crystallised if its cations' strongest Bragg peak is over half a perfect crystal's. Glassy ones have 0.15 to 0.4 of it, and some lie between.", "The hybrid's gaps of these glasses can miss those of real films by about 2 eV either way. Silica's is 9.9 eV against a measured 8.9 (Afanas'ev and Stesmans, 2000), and MgO's barriers on GaN are 2.3 eV for holes and 0.1 for electrons, against a measured 1.2 and 2.8 (Supardan and colleagues, 2019)."], "quench_ps": 14.1, "partly_crystallised": false, "density_g_cm3": 5.502, "optical_permittivity_zz": 3.366, "gap_ev": {"r2scan": 4.415, "hse06": 5.423, "dielectric_dependent_pbe0": 6.601, "dielectric_dependent_pbe0_with_vibrations": 6.3}, "cations": {"Al": {"anions_around": 4.286, "median_bond_angstrom": 1.781}, "Sm": {"anions_around": 6.81, "median_bond_angstrom": 2.402}}, "largest_force_left_ev_angstrom": 0.012, "structure_from_learned_potential": {"lattice_angstrom": [[11.099, 0.0, 0.0], [0.0, 11.099, 0.0], [0.0, 0.0, 11.099]], "sites_fractional": [["O", 0.8246, 0.9229, 0.6468], ["O", 0.6549, 0.6507, 0.6215], ["O", 0.1221, 0.279, 0.573], ["O", 0.1742, 0.3844, 0.0168], ["O", 0.6964, 0.0199, 0.2341], ["O", 0.5073, 0.5924, 0.9272], ["Sm", 0.6397, 0.6029, 0.0622], ["Sm", 0.4215, 0.1323, 0.4723], ["Sm", 0.4029, 0.1897, 0.7509], ["O", 0.2514, 0.5255, 0.2716], ["Al", 0.7207, 0.493, 0.5984], ["O", 0.9417, 0.1475, 0.6657], ["O", 0.6218, 0.8299, 0.0605], ["Sm", 0.9569, 0.2071, 0.4456], ["Sm", 0.2756, 0.1033, 0.1955], ["O", 0.2653, 0.627, 0.9736], ["Al", 0.7593, 0.9549, 0.3694], ["Sm", 0.2172, 0.3704, 0.3837], ["O", 0.7011, 0.1898, 0.0621], ["O", 0.3901, 0.882, 0.0644], ["Al", 0.6448, 0.3573, 0.8319], ["Al", 0.2739, 0.7762, 0.0338], ["Al", 0.1809, 0.0047, 0.8937], ["O", 0.0194, 0.409, 0.3947], ["O", 0.1235, 0.0765, 0.0231], ["O", 0.2132, 0.7431, 0.1756], ["Al", 0.5566, 0.1756, 0.0019], ["O", 0.3671, 0.4707, 0.74], ["O", 0.5753, 0.033, 0.9388], ["O", 0.5137, 0.2843, 0.8903], ["Al", 0.8848, 0.195, 0.8069], ["O", 0.1037, 0.4692, 0.7658], ["O", 0.979, 0.6389, 0.2655], ["O", 0.5071, 0.0349, 0.6498], ["Sm", 0.7587, 0.9894, 0.0292], ["O", 0.7083, 0.4387, 0.9482], ["Al", 0.9406, 0.9658, 0.75], ["O", 0.2807, 0.0834, 0.6065], ["O", 0.6421, 0.8506, 0.3988], ["Al", 0.2998, 0.6755, 0.2899], ["O", 0.295, 0.7281, 0.6829], ["O", 0.7894, 0.0883, 0.4483], ["O", 0.7264, 0.6295, 0.2555], ["Sm", 0.8658, 0.4626, 0.2917], ["Al", 0.8521, 0.7039, 0.3287], ["Al", 0.7495, 0.1755, 0.2128], ["Al", 0.5103, 0.8896, 0.9584], ["O", 0.9533, 0.8123, 0.8102], ["O", 0.0209, 0.6357, 0.9588], ["O", 0.4549, 0.708, 0.2843], ["Sm", 0.5204, 0.889, 0.2357], ["O", 0.0693, 0.0393, 0.4899], ["Al", 0.4693, 0.4405, 0.5932], ["Sm", 0.0872, 0.8724, 0.3917], ["O", 0.1894, 0.8478, 0.918], ["O", 0.3889, 0.0069, 0.3235], ["O", 0.381, 0.2674, 0.3242], ["O", 0.4461, 0.1907, 0.1121], ["O", 0.8656, 0.0479, 0.8661], ["O", 0.8438, 0.5173, 0.7039], ["O", 0.4867, 0.827, 0.8176], ["O", 0.0357, 0.6832, 0.617], ["Sm", 0.7042, 0.0841, 0.633], ["Al", 0.2359, 0.3878, 0.6654], ["O", 0.2298, 0.2731, 0.7886], ["O", 0.2046, 0.5023, 0.5489], ["O", 0.789, 0.6689, 0.9476], ["O", 0.3278, 0.0435, 0.854], ["Sm", 0.011, 0.2592, 0.1138], ["O", 0.9029, 0.09, 0.1336], ["Al", 0.277, 0.6437, 0.5489], ["Sm", 0.5915, 0.6562, 0.421], ["O", 0.7375, 0.2414, 0.7744], ["Sm", 0.0005, 0.4927, 0.5736], ["O", 0.8293, 0.6149, 0.4668], ["O", 0.2419, 0.7388, 0.4276], ["O", 0.8685, 0.2646, 0.2705], ["Sm", 0.3757, 0.4594, 0.9702], ["Sm", 0.3554, 0.9189, 0.7037], ["O", 0.9747, 0.2919, 0.8949], ["O", 0.5907, 0.2121, 0.5309], ["Al", 0.1213, 0.1169, 0.623], ["O", 0.6353, 0.2781, 0.2864], ["Sm", 0.1098, 0.5677, 0.1268], ["O", 0.4946, 0.4426, 0.1311], ["O", 0.8014, 0.3668, 0.5043], ["O", 0.9295, 0.8694, 0.0597], ["O", 0.8852, 0.856, 0.3582], ["O", 0.429, 0.5916, 0.5392], ["Al", 0.0207, 0.9858, 0.115], ["Al", 0.9185, 0.7556, 0.9554], ["Sm", 0.1337, 0.6839, 0.8], ["Al", 0.1226, 0.3502, 0.8722], ["O", 0.1378, 0.2289, 0.2612], ["Al", 0.4896, 0.3097, 0.2149], ["Sm", 0.8847, 0.4926, 0.9073], ["O", 0.367, 0.3174, 0.5746], ["O", 0.1007, 0.0086, 0.7528], ["O", 0.5987, 0.4344, 0.6987], ["Sm", 0.8413, 0.7291, 0.6482], ["Al", 0.6636, 0.3124, 0.4405], ["O", 0.5947, 0.454, 0.4747], ["Sm", 0.4907, 0.6457, 0.7469], ["O", 0.1204, 0.9679, 0.2332], ["O", 0.9416, 0.4443, 0.1082]]}, "structure_after_r2scan": {"lattice_angstrom": [[11.482, -0.198, -0.035], [-0.198, 11.231, 0.099], [-0.035, 0.099, 11.08]], "sites_fractional": [["O", 0.8188, 0.9278, 0.6539], ["O", 0.6574, 0.6475, 0.617], ["O", 0.1265, 0.275, 0.5776], ["O", 0.1658, 0.3898, 0.0179], ["O", 0.6983, 0.0157, 0.2418], ["O", 0.5026, 0.5971, 0.9321], ["Sm", 0.6503, 0.6151, 0.0525], ["Sm", 0.424, 0.1282, 0.4715], ["Sm", 0.4058, 0.2029, 0.7496], ["O", 0.2512, 0.53, 0.266], ["Al", 0.7222, 0.4963, 0.5924], ["O", 0.9231, 0.1494, 0.6656], ["O", 0.6287, 0.8278, 0.0561], ["Sm", 0.9488, 0.1983, 0.4542], ["Sm", 0.269, 0.0982, 0.196], ["O", 0.2642, 0.6298, 0.9602], ["Al", 0.7511, 0.9506, 0.3824], ["Sm", 0.2189, 0.3672, 0.3825], ["O", 0.7035, 0.188, 0.0725], ["O", 0.4019, 0.8742, 0.0502], ["Al", 0.6468, 0.3614, 0.8323], ["Al", 0.2831, 0.7759, 0.0189], ["Al", 0.1816, 0.0101, 0.8931], ["O", 0.0165, 0.4028, 0.3902], ["O", 0.1281, 0.0609, 0.0292], ["O", 0.2228, 0.7469, 0.1618], ["Al", 0.5655, 0.1707, 0.004], ["O", 0.375, 0.4615, 0.7359], ["O", 0.5843, 0.0331, 0.9366], ["O", 0.5247, 0.2816, 0.8956], ["Al", 0.8829, 0.1998, 0.8081], ["O", 0.1023, 0.4718, 0.7638], ["O", 0.9812, 0.648, 0.2804], ["O", 0.4998, 0.0368, 0.6561], ["Sm", 0.7692, 0.9871, 0.0356], ["O", 0.7065, 0.451, 0.9433], ["Al", 0.9401, 0.9833, 0.7434], ["O", 0.2819, 0.0829, 0.6043], ["O", 0.6297, 0.8535, 0.4076], ["Al", 0.3006, 0.6799, 0.2809], ["O", 0.3034, 0.7228, 0.6733], ["O", 0.7719, 0.0866, 0.4569], ["O", 0.7315, 0.6355, 0.2521], ["Sm", 0.8569, 0.4576, 0.2939], ["Al", 0.8519, 0.7016, 0.3342], ["Al", 0.7306, 0.1737, 0.2281], ["Al", 0.5239, 0.8874, 0.9541], ["O", 0.9685, 0.8294, 0.8014], ["O", 0.0184, 0.6437, 0.9518], ["O", 0.4519, 0.7087, 0.2769], ["Sm", 0.5167, 0.8952, 0.2328], ["O", 0.062, 0.0321, 0.5059], ["Al", 0.4721, 0.438, 0.5904], ["Sm", 0.0794, 0.8537, 0.4128], ["O", 0.2078, 0.8534, 0.8984], ["O", 0.3844, 0.0005, 0.3238], ["O", 0.3729, 0.2595, 0.3143], ["O", 0.4587, 0.1752, 0.1155], ["O", 0.8648, 0.0524, 0.8655], ["O", 0.8434, 0.5153, 0.6979], ["O", 0.4976, 0.8292, 0.8133], ["O", 0.032, 0.6982, 0.5983], ["Sm", 0.6959, 0.083, 0.6529], ["Al", 0.2376, 0.3892, 0.6636], ["O", 0.2311, 0.2842, 0.7946], ["O", 0.2049, 0.5056, 0.5515], ["O", 0.7946, 0.6833, 0.9165], ["O", 0.324, 0.0585, 0.8588], ["Sm", 0.0032, 0.2556, 0.1183], ["O", 0.9165, 0.0757, 0.142], ["Al", 0.2889, 0.6396, 0.5404], ["Sm", 0.5904, 0.6538, 0.4112], ["O", 0.7428, 0.2522, 0.7866], ["Sm", 0.9995, 0.5005, 0.5662], ["O", 0.8235, 0.6053, 0.4673], ["O", 0.2467, 0.732, 0.4206], ["O", 0.8557, 0.2557, 0.2717], ["Sm", 0.3722, 0.4573, 0.9744], ["Sm", 0.353, 0.9189, 0.7161], ["O", 0.9774, 0.2918, 0.8932], ["O", 0.584, 0.2204, 0.5519], ["Al", 0.1342, 0.1171, 0.6205], ["O", 0.6221, 0.2651, 0.3003], ["Sm", 0.105, 0.573, 0.1267], ["O", 0.494, 0.4316, 0.1343], ["O", 0.7951, 0.3654, 0.5022], ["O", 0.9363, 0.8621, 0.0577], ["O", 0.8704, 0.8511, 0.377], ["O", 0.4314, 0.5847, 0.5321], ["Al", 0.0257, 0.9739, 0.1234], ["Al", 0.9251, 0.7639, 0.9408], ["Sm", 0.1365, 0.6865, 0.7893], ["Al", 0.1211, 0.3537, 0.8715], ["O", 0.1332, 0.2221, 0.2646], ["Al", 0.4877, 0.2981, 0.2145], ["Sm", 0.8875, 0.4913, 0.9017], ["O", 0.362, 0.323, 0.5635], ["O", 0.0965, 0.033, 0.7589], ["O", 0.5997, 0.4343, 0.6972], ["Sm", 0.8388, 0.7346, 0.6527], ["Al", 0.6578, 0.3102, 0.4512], ["O", 0.5947, 0.4506, 0.4735], ["Sm", 0.4957, 0.6454, 0.7421], ["O", 0.1164, 0.9544, 0.2468], ["O", 0.9353, 0.4476, 0.1087]]}, "run_times": ["r²SCAN and HSE06 on the channel's crystal in our DFT code (8 atoms): 8 s on 16 vCPUs (Intel Xeon).", "melt, quench and vibrations of the glass with PET-MAD, 6 runs (105 atoms): 2,243 to 2,611 s each on 4 vCPUs (AMD EPYC).", "r²SCAN relaxation of the glass in our DFT code, 6 runs (105 atoms): 200 to 678 s each on 16 vCPUs (AMD EPYC, Intel Xeon).", "levels of the glass in our DFT code, once with HSE06 and twice with dielectric-dependent PBE0, 6 runs (105 atoms): 163 to 250 s each on 16 vCPUs (AMD EPYC).", "melt and quench of the insulator on the channel with PET-MAD, 10 runs (280 atoms): 1,163 to 2,334 s each on 16 vCPUs (AMD EPYC).", "r²SCAN relaxation of the stack in our DFT code, 10 runs (376 atoms): 213 to 348 s each on 16 vCPUs (AMD EPYC)."]}